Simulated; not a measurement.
{"property": "capture of carriers at a defect's level", "host": "β-Ga₂O₃", "formula": "Ga2O3", "space_group": "C2/m", "defect": "Sn on a site of Ga next to a vacancy of Ga", "symbol": "Sn_Ga–v_Ga", "level": "(+1/0)", "lies_on": "site 1 of Ga's 2 kinds (4 O at a mean 1.84 Å in the crystal) and site 1 of Ga's 2 kinds (4 O at a mean 1.84 Å in the crystal)", "method": "Every value is calculated by DFT, and not measured, in our plane-wave PAW DFT code. Each is under its method's name: the screened hybrid HSE06; DD-r²SCAN, which is r²SCAN with a share of 1/ε∞ = 0.265 of unscreened exact exchange; the middle-range hybrid HISS; or plain r²SCAN, whose gap is too narrow. The cell has 170 sites, on r²SCAN's lattice, with one mean-value k-point and smooth cutoffs centred on 510 eV (HSE06 and HISS) and 540 eV (DD-r²SCAN and r²SCAN). Each charge's start came from a search of many sites, shapes and spins in r²SCAN and HSE06, on an earlier build. HSE06 relaxed those starts. To find two states that a downhill path joins, one charge's structure is then given the other charge and relaxed. Each method relaxed both states at those spins, and followed each along the line through the minima, with closed shells kept unpolarised. Lower electronic states were searched for at both minima's structures, and not at the other points. The points take a looser SCF tolerance than the default, which moved a test's energy by under 0.2 meV. Where the carrier leaves its orbital on the defect, the difference of the two curves is extended as a straight line. Levels have Kumagai and Oba's correction (Phys. Rev. B 89, 195205), and count from that method's own band edges. The ions beyond the cell are added, as a second vibration that a point charge displaces, to the relaxation energies, Huang–Rhys factors, light, barriers and cross-sections. Cross-sections follow Alkauskas, Yan and Van de Walle (Phys. Rev. B 90, 075202), on each method's anharmonic curves. All take HSE06's electron–phonon coupling with the bands within 26 meV of the edge, uncorrected for the cell's charge, and a point charge's Sommerfeld factor at HSE06's harmonic mean mass. That analysis is by our own code. There is no spin–orbit coupling, dispersion term, vibrational entropy or narrowing of the gap by vibrations.", "lab_check": {"result": "This kind missed most of the marks that were set before it was compared with measurements. Only its levels passed. The figures are HSE06's, mostly for Si, Ge and GaN, and no gate oxide or silicon nitride was checked.", "levels": "Passed in HSE06 and DD-r²SCAN, and missed in the other two. 55 of 57 were found, and missed by 0.13 eV on average (10% of the gap), and by up to 0.67. DD-r²SCAN's missed by 0.13, HISS's by 0.18 and r²SCAN's by 0.28. Differences within a host missed by 0.14 eV, which is 90% of their mean size, though those over 0.2 eV had the right sign in 93% of pairs. The only three in oxides (Ga₂O₃ and ZnO) were all about 0.4 eV too shallow (34 to 71% of their depth). HSE06's gaps of GaN and AlN are 8% too narrow, and the other hybrids' 5 to 16% too wide. Oxides' gaps may be further off.", "relaxation_energies": "Missed. 20 were too large by 0.17 eV on average (53% of the measured mean), as an offset and not a factor, and the other hybrids' were larger still. In GaN about 0.07 eV of that comes from how the measured ones are defined. Changes within a host were good to 28%, and those over 0.1 eV had the right sign in 96% of pairs. Ten phonon energies were 37% too low, largely as they leave out the ions beyond the cell.", "light": "Missed. All 16 energies were too low, by 0.45 eV on average (17%; DD-r²SCAN's missed by 12% and HISS's by 11%) and by up to 1.3 in ZnO, though changes over 0.2 eV within a host all had the right sign. Ten widths in GaN were within 11% on average, but their order was unreliable.", "cross_sections": "Missed badly. 30 of 44 got a value. The 16 that release under three times their relaxation energy were off by a median factor of 10, and by up to 10⁵. The other 14 were off by a median factor of about 6,000, and by up to 10¹⁰ or more, nearly all too low, as were all 7 at attractive centres.", "barriers": "Missed. The cross-sections' own had a value for only 11, which missed by 0.02 eV on average, or as much as their size. Of the 16 classical barriers on the curves, 8 were under 0.1 eV, and the rest were 0.12 to 2.3 eV. So a high barrier or a small cross-section here doesn't show that the real capture is slow."}, "known_error": "A random sample, of 69 levels of 25 defects, was repeated in HSE06 in a cell about twice as large, at one k-point. In gaps over 2 eV the levels moved by 0.3% of the gap on average, the relaxation energies by 1.5% of their mean and the barriers by 5% of theirs. In narrower gaps those were 1.3%, 7% and 27%, the last mostly in a few cases. Cross-sections typically moved under twofold, but at worst by over 10⁵ (in Ge). By the later, fuller set of those repeats, about one in nine distances between the minima, and one in seven Huang–Rhys factors, moved by 10% or more. Searching 26 crossings in all coordinates changed their barriers by about 20% of their mean, and lowered 5 by over 0.1 eV. In a small cell, VASP's HSE06 repeated 172 sums of the two relaxation energies to 0.3% of their mean in the wider gaps, and to 0.5% in the narrower. In one more it ended in another electronic state, and was 55% higher. A barrier that rests on an extended curve is rough. Searching 61 defects again, with three times the random moves, found a lower state at 7 of their 183 stable charges (4%).", "definitions": "Q is the mass-weighted distance along the straight line from the higher charge's minimum (x = 0) to the lower's (x = 1). A charge's relaxation energy is its energy at the other's structure above its own minimum. Its phonon energy is from the cell's curvature along Q about that minimum, and its Huang–Rhys factor counts the phonons in its relaxation. A barrier on the curves is the least classical energy at which the two states meet, with the carrier at its band's edge. Tunnelling or a crossing off the line can make a real activation energy far lower, and a repulsive centre's field adds to it. Marcus's is (released − λ)²/4λ, for the mean relaxation energy λ, where the two are within twofold. A capture is inverted if it releases more than the final charge's relaxation energy. Light's energies are vertical ones, between the level and that band's edge. They're given where they lie in the gap and both charges keep the carrier on the defect, and don't show that it glows. A width is at half height, for a Gaussian. It takes one vibration along the line for all those in the cell, and so is narrower than they would give wherever soft and stiff ones both take part. A cross-section is for direct capture by many phonons alone, into one final structure, and is the coefficient over √(3kT/m), with the density-of-states mass. It leaves out capture through excited or hydrogen-like states, other vibrations, Auger capture and light, so a real one can be far larger. The carrier is taken to be in its band, though many oxides trap holes by themselves. A host's atom between the sites, with an empty site beside it, has sometimes just swung aside by about 1 Å, with its bonds whole. A small v is a vacancy.", "notes_with_values_in_HSE06_unless_they_name_another_method": ["In this host HSE06 traps a hole with no defect, about 0.24 eV from its band's edge. So a defect binds one only by as much as its level is deeper than that.", "Some of these results are doubtful; see the notes after them."], "band_gap_eV": {"HSE06": 4.21, "DD-r²SCAN": 5.54, "HISS": 5.39, "r²SCAN": 3.02}, "level_above_valence_band_eV": {"HSE06": 0.31, "DD-r²SCAN": 1.1, "HISS": 0.93}, "distance_between_the_minima_u½Å": {"HSE06": 2.93, "DD-r²SCAN": 3.19, "HISS": 3.32}, "longest_move_of_an_atom_Å": {"HSE06": 0.18, "DD-r²SCAN": 0.2, "HISS": 0.21}, "part_of_each_relaxation_energy_from_ions_beyond_the_cell_eV": 0.3, "states": [{"charge": 1, "net_spin_μB": 1, "structure_in_HSE06": "One Sn lies between the sites, with 6 O at 2.03 to 2.07 Å. A 4-fold site of Ga is empty, 1.83 Å from the Sn. A 4-fold site of Ga is empty, 1.78 Å from the Sn. The two empty sites are 3.61 Å apart.", "relaxation_is_a_rough_one_from_an_extended_curve_in": "HSE06, DD-r²SCAN and HISS", "relaxation_energy_eV": {"HSE06": 1.09, "DD-r²SCAN": 1.35, "HISS": 1.49}, "phonon_energy_meV": {"HSE06": 28, "DD-r²SCAN": 30, "HISS": 30}, "Huang_Rhys_factor": {"HSE06": 32.0, "DD-r²SCAN": 39.0, "HISS": 43.0}}, {"charge": 0, "net_spin_μB": 2, "structure_in_HSE06": "One Sn lies between the sites, with 6 O at 2.03 to 2.06 Å. A 4-fold site of Ga is empty, 1.80 Å from the Sn. A 4-fold site of Ga is empty, 1.80 Å from the Sn. The two empty sites are 3.61 Å apart.", "relaxation_energy_eV": {"HSE06": 1.4, "DD-r²SCAN": 1.59, "HISS": 1.67}, "phonon_energy_meV": {"HSE06": 35, "DD-r²SCAN": 36, "HISS": 35}, "Huang_Rhys_factor": {"HSE06": 35.0, "DD-r²SCAN": 40.0, "HISS": 42.0}}], "electron_capture": {"reaction": "Sn_Ga–v_Ga(+1) + e⁻ → Sn_Ga–v_Ga(0)", "centre": "attractive", "energy_released_eV": {"HSE06": 3.89, "DD-r²SCAN": 4.44, "HISS": 4.46}, "barrier_rests_on_an_extended_curve_in": "HSE06, DD-r²SCAN and HISS", "Marcus's_barrier_eV": {"HSE06": 1.4, "DD-r²SCAN": 1.5, "HISS": 1.31}, "emitted_light_eV": {"HSE06": 2.49, "DD-r²SCAN": 2.85, "HISS": 2.78}, "its_width_at_0_K_eV": {"HSE06": 0.58, "DD-r²SCAN": 0.59, "HISS": 0.6}, "doubts_on_the_cross_section": "The coupling along the line is very weak, as it is where symmetry forbids it, so other vibrations, or a band just past the edge, may carry the capture. An attractive centre often captures much faster through its hydrogen-like states.", "direct_multiphonon_cross_section_at_300_K_cm²": {"HSE06": "under 1e-24", "DD-r²SCAN": "under 1e-24", "HISS": "under 1e-24"}, "in_HSE06": {"coupling_eV_per_u½Å": 0.0002, "coupling_taken_at": "Sn_Ga–v_Ga(+1)", "Sommerfeld_factor_at_300_K": 7.7}}, "hole_capture": {"reaction": "Sn_Ga–v_Ga(0) + h⁺ → Sn_Ga–v_Ga(+1)", "centre": "neutral", "energy_released_eV": {"HSE06": 0.31, "DD-r²SCAN": 1.1, "HISS": 0.93}, "barrier_rests_on_an_extended_curve_in": "HSE06, DD-r²SCAN and HISS", "barrier_on_the_curves_eV": {"DD-r²SCAN": 0.01, "HISS": 0.06}, "Marcus's_barrier_eV": {"HSE06": 0.17, "DD-r²SCAN": 0.02, "HISS": 0.07}, "absorbed_light_that_frees_the_carrier_eV": {"HSE06": 1.72, "DD-r²SCAN": 2.69, "HISS": 2.61}, "doubts_on_the_cross_section": "A value over 1.1e-14 cm² passes what s-wave scattering allows at 300 K, so it only shows that the capture is very fast.", "direct_multiphonon_cross_section_at_300_K_cm²": {"HSE06": 6.6e-17, "DD-r²SCAN": 1.6e-14, "HISS": 3e-15}, "its_range_among_the_hybrids_in_decades": 2.4, "in_HSE06": {"coupling_eV_per_u½Å": 0.025, "coupling_taken_at": "Sn_Ga–v_Ga(+1)", "Sommerfeld_factor_at_300_K": 1.0, "coefficient_at_300_K_cm³_per_s": 4e-10, "cross_section_cm²": {"150 K": 6.6e-18, "450 K": 2.1e-16}, "its_activation_energy_near_300_K_eV": 0.08}}, "agreement_between_methods": {"the_level_lies": {"in the gap's lower half": "HSE06, DD-r²SCAN and HISS"}, "the_lower_barrier_on_the_curves_is": {"the hole's": "HSE06, DD-r²SCAN and HISS"}, "the_electron's_capture_is": {"inverted": "HSE06, DD-r²SCAN and HISS"}, "the_hole's_capture_is": {"not inverted": "HSE06, DD-r²SCAN and HISS"}, "range_of_λ_among_the_hybrids_as_percent_of_its_mean": 23}, "atoms_in_HSE06": {"orbital_that_takes_the_carrier": "By Löwdin's projections at x = 0.5 and one k-point, which can make like atoms differ, it has 63% on O9 (mostly p), 6% on O8 (mostly p), 6% on O13 (mostly p) and 5% on O14 (mostly p), and 16% on the half of the atoms that is furthest from the defect.", "bonds_and_near_distances_that_change_most_Å_from_+1_to_0": ["O9–Ga2 2.160 → 1.947", "Ga1–O9 2.151 → 1.946", "O11–Ga2 1.995 → 2.157", "Ga1–O10 1.996 → 2.157", "Ga3–O9 1.907 → 1.813", "O6–O8 3.465 → 3.407", "Ga4–O12 2.142 → 2.085", "O7–O3 3.094 → 3.071", "O7–O4 3.089 → 3.068"], "shortest_distances_between_a_vacancy's_neighbours_Å": ["O–O 2.95 → 2.96 (3.04 in the perfect crystal)", "O–O 2.95 → 2.96 (3.04 in the perfect crystal)", "O–O 3.02 → 3.04 (2.95 in the perfect crystal)", "O–O 3.03 → 3.05 (2.95 in the perfect crystal)", "O–O 3.04 → 3.04 (2.95 in the perfect crystal)", "O–O 3.05 → 3.04 (2.95 in the perfect crystal)"], "columns": "atom | place at x = 0, in Å from the defect's middle | move to x = 1, in Å | moments at x = 0 and 1, in μB | Bader charges likewise", "nearest_atoms": ["Sn1 | 0.01 0.00 0.02 | -0.01 0.00 -0.03 | 0.00 0.00 | 2.63 2.63", "O1 | 0.37 1.47 -1.33 | 0.01 0.01 -0.02 | 0.01 0.01 | -1.32 -1.33", "O2 | 0.37 -1.48 -1.33 | 0.01 0.00 -0.02 | 0.01 0.01 | -1.32 -1.33", "O3 | -0.41 1.48 1.36 | 0.03 0.00 -0.03 | -0.01 0.01 | -1.31 -1.33", "O4 | -0.41 -1.48 1.36 | 0.02 0.00 -0.03 | -0.01 0.01 | -1.31 -1.33", "O5 | 1.18 0.00 3.47 | 0.01 0.00 0.01 | 0.88 0.88 | -0.72 -0.72", "O6 | -1.19 0.00 -3.49 | 0.00 0.00 -0.01 | 0.88 0.88 | -0.72 -0.72", "O7 | 2.04 0.00 0.19 | 0.00 0.00 -0.01 | 0.00 0.00 | -1.35 -1.35", "O8 | -2.06 0.00 -0.13 | 0.01 0.00 -0.06 | -0.03 0.00 | -1.33 -1.35", "Ga1 | -2.30 -1.65 1.02 | -0.02 0.12 0.12 | -0.01 0.00 | 2.03 2.03", "Ga2 | -2.31 1.65 1.01 | -0.02 -0.12 0.13 | -0.01 0.00 | 2.03 2.03", "O10 | -2.06 -3.04 -0.39 | 0.00 0.00 0.02 | 0.00 0.00 | -1.35 -1.35", "O11 | -2.06 3.04 -0.40 | 0.00 0.00 0.02 | 0.00 0.00 | -1.35 -1.35", "Ga3 | -2.04 -0.01 4.17 | -0.06 0.00 -0.17 | -0.01 0.00 | 1.98 1.98", "Ga4 | -3.94 3.07 -1.09 | 0.02 -0.02 0.03 | 0.00 0.00 | 2.05 2.05"]}, "curves_in_HSE06": {"columns": "x | Q in u½Å | the cell's energy in eV above its own minimum, of Sn_Ga–v_Ga(+1) | of Sn_Ga–v_Ga(0). Brackets mark a point that the curve leaves out, as one charge's electrons are changing their state there or before it, and a dash one that wasn't obtained.", "points": ["-1.68 | -4.92 | 2.623 | (4.965)", "-1.25 | -3.67 | 1.413 | (3.776)", "-0.83 | -2.44 | 0.609 | (2.977)", "-0.42 | -1.24 | 0.154 | 2.133", "0.00 | 0.00 | 0.000 | 1.108", "0.25 | 0.73 | 0.050 | 0.644", "0.50 | 1.46 | 0.186 | 0.297", "0.75 | 2.20 | (0.351) | 0.077", "1.00 | 2.93 | (0.411) | 0.000", "1.65 | 4.85 | (0.990) | 0.622", "1.96 | 5.74 | (1.766) | 1.425", "2.27 | 6.64 | (2.943) | 2.629"]}, "host_crystal": {"primitive_cell_Å": ["0.0000 3.0398 0.0000", "-1.3888 0.0000 5.6410", "6.1283 -1.5199 0.0022"], "supercell_matrix": [[-2, -2, -1], [-4, 1, 0], [1, -1, -2]], "nearest_image_Å": 12.6, "means_over_directions_in_r²SCAN": {"optical_permittivity": 3.78, "static_permittivity": 11.0, "mean_longitudinal_optical_phonon_meV": 80}, "masses_of_one_band_and_valley_in_HSE06": {"electron": {"density_of_states": 0.27, "harmonic_mean": 0.27}, "hole": {"density_of_states": 3.7, "harmonic_mean": 3.6}}}, "notes_on_the_results": {"notes_with_values_in_HSE06_unless_they_name_another_method": ["This Sn_Ga–v_Ga(+1) lies 0.85 eV above the lowest that was found at that charge, which lies on site 1 of Ga's 2 kinds (4 O at a mean 1.84 Å in the crystal) and site 2 of Ga's 2 kinds (6 O at a mean 2.00 Å in the crystal). The level between the two charges' lowest states, which needs a change of site, is at 1.16 eV from the valence band's edge.", "In Sn_Ga–v_Ga(+1), Sn has left its site.", "Sn_Ga–v_Ga(+1) is never the lowest charge (a negative U), by at least 0.13 eV: +2 and 0 are equal at 1.29 eV from the valence band's edge, though their lowest states and its own aren't all on one kind of site.", "Sn_Ga–v_Ga(+1) has opposed moments, and may be a broken-symmetry stand-in for its true spin state.", "In Sn_Ga–v_Ga(0), Sn has left its site.", "In HSE06 Sn_Ga–v_Ga(0) changes its electronic state on the way to the conduction band, probably as its remaining hole hops to the carrier's atom. Its curve is extended from before that change.", "In r²SCAN a carrier spread over the cell on relaxing, so there are no values."]}, "run_times": ["HSE06 relaxation and search for lower electronic states in our DFT code, 4 runs (169 atoms): 24 to 56 s each on one H100.", "HSE06 in our DFT code: both charges' relaxations, the points of both curves, and the searches for lower electronic states (169 atoms): 353 s on one H100.", "HSE06 relaxation of the perfect supercell, and band edges in the primitive cell, in our DFT code (170 atoms): 19 s on one H200.", "HSE06 electron–phonon couplings with the band edges in our DFT code (169 atoms): 127 s on one H100.", "DD-r²SCAN in our DFT code: both charges' relaxations, the points of both curves, and the searches for lower electronic states (169 atoms): 565 s on one H100.", "DD-r²SCAN relaxation of the perfect supercell, and band edges in the primitive cell, in our DFT code (170 atoms): 17 s on one H200.", "HISS in our DFT code: both charges' relaxations, the points of both curves, and the searches for lower electronic states (169 atoms): 652 s on one H100.", "HISS relaxation of the perfect supercell, and band edges in the primitive cell, in our DFT code (170 atoms): 51 s on one H200.", "r²SCAN in our DFT code: both charges' relaxations, the points of both curves, and the searches for lower electronic states (169 atoms): 1,367 s on 32 vCPUs (AMD EPYC 9755).", "r²SCAN relaxation of the perfect supercell, and band edges in the primitive cell, in our DFT code (170 atoms): 20 s on 32 vCPUs (AMD EPYC)."]}